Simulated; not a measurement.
{"material": "amorphous SiO₂/largely crystalline HfO₂ with an oxide layer of 75% Mg and 25% Ta", "family": "dipole layers between amorphous silica and largely crystalline hafnia", "design": {"dopant": "Mg", "codopant": "Ta", "share": 25}, "added_cations_1e14_per_cm2": {"Mg": 5.44, "Ta": 1.81}, "method": "Learned potentials made this structure. NEP89 quenched the two films, and PET-MAD relaxed them, and then, with every mass set to 25 u, melted the middle of the stack at 5000 K, held it at 3200 K for 4.5 ps, cooled it to 1400 K in 9 ps and then to 100 K, and relaxed it. r²SCAN at 500 eV (PAW, Γ point, dipole correction) then relaxed it for up to 12 steps, towards 0.12 eV/Å. Atoms tagged 0 stayed where the potentials put them, and those tagged 2 moved as one body. The undoped stacks' and crystalline oxides' values were calculated beforehand in the DFT code, with the same PAW files. A threshold shift is the vacuum step of a blank, which is the same stack with a layer of HfO₂, less this stack's.", "check_against_measurements": "This method missed its check: for six elements, differences between mean shifts were 0.32 V off, where 0.25 was allowed and predicting no change gives 0.44. That supports a large change's direction, and not its size. The other quantities are unchecked.", "limits": "There is no silicon channel, gate metal or fixed charge, and the layer was put at the interface by hand. The potentials have no explicit long-range electrostatics. PET-MAD's energies favour large dipoles more than r²SCAN's do, so it probably exaggerates differences between layers. The slab's free faces can set its gap. The melt's height is fixed by an assumed volume for each oxide, which the added thickness mostly repeats.", "note": "This is one small glass. Its step scatters from glass to glass by 0.6 to 1.2 V, depending on the layer, so only the mean of many is a prediction. A state's shares are as the DFT code divides it among the atoms, and another division would give other shares.", "zero_of_the_shifts": "The blank only adds HfO₂ to HfO₂, which should shift nothing, yet its vacuum step lies 0.26 ± 0.05 V from that of the stack with no layer, for an unknown cause. So the zero of these shifts is unsure by about that much, and those from the blank were mostly more negative than the measured ones.", "threshold_shift_of_all_cells_V": {"mean": -0.267, "standard_error": 0.081, "cells": 128, "mean_from_the_stack_with_no_layer": -0.003}, "r2SCAN": {"vacuum_step_hafnia_less_silica_eV": -0.836, "slab_gap_eV": 3.507, "highest_filled_state_shares": {"O": 0.96, "Si": 0.0, "Hf": 0.04, "Mg": 0.0, "Ta": 0.0}, "lowest_empty_state_shares": {"O": 0.36, "Si": 0.0, "Hf": 0.1, "Mg": 0.02, "Ta": 0.52}, "threshold_shift_V": -0.808, "largest_force_left_eV_per_angstrom": 0.098, "dopants": {"Mg": {"effective_coordination_number": 3.97, "oxygen_bond_angstrom": 2.005, "share_of_its_oxygens_on_Si": 0.39, "share_of_its_oxygens_on_Hf": 0.61}, "Ta": {"effective_coordination_number": 5.06, "oxygen_bond_angstrom": 1.948, "share_of_its_oxygens_on_Si": 0.11, "share_of_its_oxygens_on_Hf": 0.78}}, "Si_O_Si_bridges": 42, "oxygens_on_one_Si": 12, "O_O_bonds": 0}, "structure_from_the_learned_potentials": {"cell_angstrom": [10.5, 10.5, 28.0], "elements": "O Si Si O O Si Si O O Si O O Si O O O O O Si O O O O O O O O O Si O O Si O O O Si Si O O O Si O O O Si O O Si O O Si Si Si O Si O O O O Si O O Si Si Si O Si Si O O O O O O Hf O Hf Hf O O O O Hf Hf O Hf O O O O O O Hf Hf O O Hf Hf O O Hf O O Hf Hf O O O O Hf Hf O O Hf O O Hf O O O O O Hf O O Hf O Hf O Hf O O O O Hf O O O Hf O O O O Hf O Mg O O O Mg Ta Ta O O O Mg O Mg O Mg O O Mg", "tags": "0111010000010110100011110101010100000000111101111010001110010101110110011122112221212211122212112211221222211112112111221212121112222212112211211111111111111111111", "positions_angstrom": [[0.079, 10.281, 7.468], [8.467, 3.442, 11.141], [6.919, 5.745, 10.653], [1.153, 3.888, 9.679], [1.404, 2.57, 7.264], [6.508, 3.274, 8.907], [5.028, 10.358, 6.832], [2.867, 2.865, 5.154], [10.083, 4.404, 7.487], [9.795, 4.608, 5.876], [2.537, 8.238, 8.236], [7.738, 2.711, 9.855], [1.362, 2.436, 5.642], [8.726, 9.552, 11.631], [4.559, 0.304, 10.797], [9.0, 10.304, 5.309], [7.944, 7.012, 10.524], [5.268, 10.115, 8.411], [1.043, 3.939, 8.064], [8.203, 4.44, 5.525], [8.679, 9.173, 9.056], [5.557, 6.348, 11.329], [1.368, 0.138, 11.761], [0.942, 9.161, 9.794], [4.459, 1.349, 6.528], [2.457, 1.172, 9.667], [0.972, 0.906, 5.252], [4.243, 8.23, 10.005], [0.024, 10.211, 5.83], [10.25, 4.314, 14.917], [4.045, 9.175, 6.299], [3.908, 1.713, 10.31], [6.815, 3.069, 7.308], [0.403, 8.743, 5.309], [2.076, 5.134, 7.669], [9.358, 0.05, 8.52], [3.682, 5.298, 7.891], [0.218, 3.483, 5.115], [10.279, 6.094, 5.426], [7.656, 1.917, 5.189], [4.125, 6.748, 10.6], [0.881, 2.13, 13.323], [7.22, 4.46, 11.7], [3.74, 2.705, 11.572], [0.621, 7.326, 6.049], [3.844, 5.597, 9.491], [2.217, 0.129, 14.276], [5.114, 9.578, 9.92], [6.508, 9.177, 10.544], [2.228, 7.192, 5.838], [0.984, 0.54, 13.265], [4.264, 2.882, 6.0], [7.805, 0.562, 6.054], [8.265, 0.832, 7.599], [1.158, 0.239, 10.172], [5.121, 2.505, 9.414], [6.553, 4.914, 9.27], [6.435, 10.212, 6.05], [4.238, 3.925, 7.257], [0.597, 5.066, 10.707], [4.31, 6.599, 7.137], [0.888, 6.537, 9.992], [3.308, 7.849, 6.847], [10.144, 3.934, 16.511], [1.113, 7.8, 8.936], [10.211, 0.877, 9.67], [7.058, 3.302, 5.737], [8.039, 8.694, 10.488], [4.752, 4.548, 13.565], [5.545, 3.432, 5.12], [0.199, 7.421, 7.634], [8.892, 2.402, 12.269], [9.543, 6.911, 19.088], [1.16, 4.917, 12.218], [4.19, 3.755, 21.359], [0.308, 3.758, 22.833], [5.016, 5.466, 18.677], [9.359, 8.742, 15.084], [5.606, 5.51, 20.876], [3.076, 5.504, 21.071], [2.75, 0.253, 22.881], [7.484, 9.273, 14.001], [6.854, 2.004, 22.459], [8.144, 5.179, 18.843], [8.327, 5.505, 21.071], [6.855, 9.003, 22.459], [10.305, 9.622, 16.695], [4.22, 2.322, 16.816], [3.105, 2.674, 14.625], [7.999, 7.253, 22.883], [5.559, 3.758, 22.831], [5.603, 2.007, 20.874], [7.224, 5.682, 15.83], [1.605, 9.002, 22.46], [4.542, 0.342, 19.141], [9.682, 4.103, 19.276], [1.605, 5.504, 22.461], [4.192, 7.255, 21.36], [6.709, 6.24, 17.666], [8.68, 4.628, 16.933], [1.605, 2.004, 22.459], [0.309, 0.257, 22.832], [5.183, 0.345, 15.189], [9.442, 3.755, 21.359], [9.441, 7.256, 21.359], [0.308, 7.259, 22.835], [0.354, 2.008, 20.875], [6.426, 1.625, 13.143], [9.383, 0.132, 19.021], [8.02, 0.432, 13.034], [4.192, 6.595, 13.606], [3.077, 9.004, 21.071], [10.037, 2.343, 16.724], [8.754, 0.695, 17.135], [8.0, 0.253, 22.882], [1.937, 10.18, 18.894], [5.952, 8.864, 15.454], [4.158, 3.717, 19.244], [2.75, 7.251, 22.884], [3.076, 2.006, 21.07], [4.121, 5.184, 16.94], [8.326, 9.005, 21.071], [3.66, 9.118, 18.497], [2.751, 3.754, 22.885], [1.62, 7.538, 18.414], [9.44, 0.255, 21.358], [0.618, 7.747, 14.629], [5.44, 2.129, 18.685], [6.615, 3.95, 18.92], [4.19, 0.255, 21.358], [5.558, 0.259, 22.832], [0.356, 5.509, 20.876], [8.327, 2.006, 21.069], [5.558, 7.258, 22.834], [0.357, 9.232, 18.664], [0.355, 9.008, 20.875], [5.065, 8.691, 17.164], [0.836, 4.766, 17.242], [6.855, 5.504, 22.46], [5.605, 9.008, 20.876], [4.198, 7.206, 19.256], [6.933, 1.574, 17.433], [8.001, 3.754, 22.883], [0.749, 5.839, 18.877], [2.843, 5.544, 14.688], [0.851, 5.826, 14.175], [8.39, 1.358, 14.936], [5.942, 6.818, 14.781], [10.103, 10.336, 13.766], [5.546, 3.171, 12.412], [4.162, 4.102, 15.406], [3.498, 0.941, 15.619], [3.19, 6.789, 11.893], [8.611, 6.916, 15.307], [6.12, 3.865, 15.537], [6.562, 1.898, 15.302], [2.915, 10.001, 16.622], [2.302, 3.334, 12.778], [3.999, 8.366, 14.453], [9.721, 2.622, 14.127], [7.755, 9.518, 16.437], [9.508, 4.622, 10.73], [2.182, 8.785, 15.116]]}, "structure_after_r2SCAN": {"cell_angstrom": [10.5, 10.5, 28.0], "elements": "O Si Si O O Si Si O O Si O O Si O O O O O Si O O O O O O O O O Si O O Si O O O Si Si O O O Si O O O Si O O Si O O Si Si Si O Si O O O O Si O O Si Si Si O Si Si O O O O O O Hf O Hf Hf O O O O Hf Hf O Hf O O O O O O Hf Hf O O Hf Hf O O Hf O O Hf Hf O O O O Hf Hf O O Hf O O Hf O O O O O Hf O O Hf O Hf O Hf O O O O Hf O O O Hf O O O O Hf O Mg O O O Mg Ta Ta O O O Mg O Mg O Mg O O Mg", "tags": "0111010000010110100011110101010100000000111101111010001110010101110110011122112221212211122212112211221222211112112111221212121112222212112211211111111111111111111", "positions_angstrom": [[0.079, 10.281, 7.468], [8.491, 3.453, 11.11], [6.934, 5.742, 10.625], [1.156, 3.879, 9.673], [1.404, 2.57, 7.264], [6.516, 3.269, 8.9], [5.028, 10.358, 6.832], [2.867, 2.865, 5.154], [10.083, 4.404, 7.487], [9.795, 4.608, 5.876], [2.537, 8.238, 8.236], [7.751, 2.713, 9.837], [1.362, 2.436, 5.642], [8.806, 9.524, 11.568], [4.543, 0.3, 10.787], [9.0, 10.304, 5.309], [7.941, 7.016, 10.475], [5.268, 10.115, 8.411], [1.043, 3.939, 8.064], [8.203, 4.44, 5.525], [8.664, 9.169, 9.012], [5.578, 6.348, 11.302], [1.454, 0.15, 11.696], [0.93, 9.167, 9.767], [4.459, 1.349, 6.528], [2.475, 1.167, 9.586], [0.972, 0.906, 5.252], [4.301, 8.216, 9.957], [0.024, 10.211, 5.83], [10.295, 4.322, 14.801], [4.045, 9.175, 6.299], [3.905, 1.706, 10.273], [6.815, 3.069, 7.308], [0.403, 8.743, 5.309], [2.076, 5.134, 7.669], [9.358, 0.05, 8.52], [3.682, 5.298, 7.891], [0.218, 3.483, 5.115], [10.279, 6.094, 5.426], [7.656, 1.917, 5.189], [4.148, 6.75, 10.576], [0.929, 2.123, 13.268], [7.248, 4.466, 11.672], [3.73, 2.708, 11.52], [0.621, 7.326, 6.049], [3.852, 5.586, 9.485], [2.281, 0.113, 14.196], [5.137, 9.584, 9.92], [6.539, 9.225, 10.564], [2.228, 7.192, 5.838], [1.05, 0.537, 13.196], [4.264, 2.882, 6.0], [7.805, 0.562, 6.054], [8.265, 0.832, 7.599], [1.178, 0.244, 10.123], [5.138, 2.489, 9.394], [6.555, 4.907, 9.251], [6.435, 10.212, 6.05], [4.238, 3.925, 7.257], [0.598, 5.073, 10.679], [4.31, 6.599, 7.137], [0.886, 6.54, 9.971], [3.308, 7.849, 6.847], [10.207, 3.96, 16.396], [1.112, 7.802, 8.929], [10.216, 0.885, 9.658], [7.058, 3.302, 5.737], [8.055, 8.688, 10.453], [4.829, 4.558, 13.475], [5.545, 3.432, 5.12], [0.199, 7.421, 7.634], [8.944, 2.409, 12.215], [9.642, 6.979, 18.944], [1.171, 4.921, 12.172], [4.28, 3.819, 21.212], [0.398, 3.822, 22.686], [5.111, 5.534, 18.521], [9.412, 8.743, 14.966], [5.695, 5.574, 20.729], [3.166, 5.568, 20.924], [2.84, 0.317, 22.734], [7.525, 9.278, 13.893], [6.944, 2.068, 22.312], [8.226, 5.25, 18.704], [8.417, 5.569, 20.924], [6.944, 9.067, 22.312], [10.367, 9.639, 16.568], [4.299, 2.354, 16.679], [3.212, 2.652, 14.486], [8.089, 7.317, 22.736], [5.649, 3.822, 22.684], [5.693, 2.072, 20.726], [7.296, 5.68, 15.682], [1.695, 9.066, 22.313], [4.611, 0.41, 19.014], [9.775, 4.18, 19.128], [1.694, 5.568, 22.314], [4.281, 7.319, 21.213], [6.802, 6.286, 17.509], [8.765, 4.682, 16.811], [1.694, 2.068, 22.312], [0.399, 0.321, 22.685], [5.241, 0.336, 15.083], [9.532, 3.819, 21.212], [9.531, 7.32, 21.212], [0.398, 7.323, 22.688], [0.444, 2.072, 20.728], [6.467, 1.619, 13.042], [9.456, 0.159, 18.895], [8.062, 0.432, 12.941], [4.217, 6.591, 13.551], [3.167, 9.068, 20.924], [10.073, 2.368, 16.584], [8.806, 0.689, 17.024], [8.09, 0.317, 22.734], [2.0, 10.208, 18.776], [6.006, 8.856, 15.353], [4.246, 3.788, 19.094], [2.839, 7.315, 22.736], [3.166, 2.07, 20.923], [4.236, 5.241, 16.778], [8.416, 9.069, 20.924], [3.741, 9.17, 18.393], [2.84, 3.818, 22.737], [1.699, 7.57, 18.233], [9.53, 0.319, 21.211], [0.678, 7.75, 14.566], [5.515, 2.19, 18.56], [6.705, 4.004, 18.779], [4.28, 0.319, 21.211], [5.648, 0.323, 22.685], [0.445, 5.573, 20.729], [8.416, 2.07, 20.922], [5.648, 7.322, 22.687], [0.432, 9.249, 18.527], [0.445, 9.072, 20.728], [5.163, 8.738, 17.079], [0.921, 4.778, 17.105], [6.945, 5.568, 22.313], [5.695, 9.072, 20.729], [4.261, 7.243, 19.122], [6.999, 1.589, 17.322], [8.09, 3.818, 22.736], [0.837, 5.875, 18.729], [2.872, 5.496, 14.573], [0.885, 5.842, 14.095], [8.439, 1.308, 14.834], [5.989, 6.818, 14.674], [10.164, 10.327, 13.666], [5.548, 3.148, 12.343], [4.251, 4.084, 15.299], [3.563, 0.936, 15.516], [3.198, 6.808, 11.851], [8.661, 6.906, 15.103], [6.214, 3.851, 15.411], [6.624, 1.878, 15.205], [2.987, 10.005, 16.539], [2.317, 3.364, 12.738], [4.027, 8.35, 14.407], [9.771, 2.6, 14.08], [7.821, 9.504, 16.328], [9.508, 4.646, 10.683], [2.223, 8.788, 15.074]]}, "run_times": ["melt and quench of 2 cells with the learned potential PET-MAD, 64 runs (163 atoms): 2,509 to 5,820 s each on 4 vCPUs (AMD EPYC, Intel Xeon).", "r²SCAN relaxation, 128 runs (163 atoms): 96 to 949 s each on 16 vCPUs (AMD EPYC, Intel Xeon).", "HSE06 single point, 4 runs (163 atoms): 372 to 1,101 s each on 16 vCPUs (AMD EPYC, Intel Xeon)."]}